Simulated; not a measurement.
{"formula": "Nd3InS6", "space_group": "Pnnm", "property": "Bader charges", "method": {"name": "r²SCAN, with Bader's analysis of the density", "program": "our DFT code", "known_error": "In our tests on ten compounds of lanthanides with 4f in the core, our DFT code's charge on the lanthanide was 0.03 to 0.08 e higher than VASP's, and no other element's differed by more."}, "notes": ["Sites are numbered by element in the order of the structure's list, and are given only where an element's atoms differ by 0.05 e or more.", "A Bader charge is not an oxidation state: in a salt it's usually smaller, and in an alloy it also counts how the atoms share the space.", "Our own script averages the atoms' charges, and gives any maximum of the density on a bond between two like atoms of a non-metal or metalloid to those atoms.", "The remaining notes are on the crystal's structure and ground state.", "Nd is calculated as trivalent, with its 4f electrons held in the core, so their moment and levels are left out. Its PAW file is pslibrary's, regenerated with an added f projector that was set by agreement with VASP.", "The gap in r²SCAN is typically 20 to 30% too narrow, by our tests."], "caution": "The crystal's structure or ground state is in some doubt; see the notes after the results.", "structure": {"cell": {"a": 13.865, "b": 16.782, "c": 3.971}, "sites": [["Nd", "4g", 0.2476, 0.1055, 0], ["Nd", "4g", 0.3116, 0.8539, 0], ["Nd", "4g", 0.4591, 0.2777, 0], ["In", "2a", 0, 0, 0], ["In", "2c", 0, 0.5, 0], ["S", "4g", 0.1107, 0.2522, 0], ["S", "4g", 0.1125, 0.8869, 0], ["S", "4g", 0.182, 0.7138, 0], ["S", "4g", 0.1878, 0.4806, 0], ["S", "4g", 0.4065, 0.5823, 0], ["S", "4g", 0.4791, 0.1025, 0]], "relaxed_in": "r²SCAN", "starting_structure": "a calculated one from the Materials Project"}, "values": {"mean_charges_e": {"Nd": 1.96, "In": 1.44, "S": -1.22}, "charges_of_unlike_sites_e": {"S1": -1.29, "S2": -1.14, "S3": -1.28, "S4": -1.26, "S5": -1.2, "S6": -1.15}, "mean_basin_volumes_Å3": {"Nd": 18.7, "In": 15.1, "S": 26.6}}, "ground_state": {"method": "r²SCAN", "program": "our DFT code", "energy_above_hull_meV_per_atom": 0, "magnetic_order_without_4f_moments": "none"}, "notes_on_the_results": {"notes": ["The remaining notes are on the crystal's structure and ground state.", "The crystal's relaxation moved far from the starting structure.", "The crystal's relaxation began in space group P2_12_12 with 40 atoms in the primitive cell, and ended within 0.03 Å of the higher symmetry of space group Pnnm."]}, "run_times": {"this_property": ["Our DFT code, r²SCAN single point with Bader charges (40 atoms, 60 k-points): 55 s on 16 vCPUs (AMD EPYC)."]}}